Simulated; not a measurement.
{"formula": "MgAl2Se4", "space_group": "R-3m", "property": "electronic permittivity and Born charges", "method": {"name": "HSE06 perturbation theory, with the ions held, on the structure from r²SCAN+rVV10", "program": "dft", "known_error": "In our tests of HSE06 on 19 crystals without moments, the electronic permittivity was typically 2% from the measured one, and at worst 35% too low."}, "notes": ["Those differ slightly, which adds to the error of any difference between the runs, and can by itself fail a check.", "The indices and the reflectance, at normal incidence, hold well below the gap and above the vibrations, and the polarisability is by Clausius and Mossotti's relation. A single permittivity is a mean over directions, and the single index and the reflectance follow from the mean electronic permittivity. The principal indices are listed lowest first, and the birefringence is their spread.", "Tensors have x along a and y in the plane of a and b, and a Born tensor is that of the atom at its site's listed position, with a row for each direction of the field. An element's sites are numbered in the structure's order.", "The structure's stability wasn't tested in HSE06.", "The remaining notes are on the crystal's structure and ground state.", "The gap in r²SCAN+rVV10 is typically 20 to 30% too narrow, by our tests."], "caution": "Some of these results are doubtful; see the notes after them.", "values": {"electronic_permittivity": 5.2, "refractive_index": 2.28, "principal_refractive_indices": [2.235, 2.304, 2.304], "birefringence": 0.069, "reflectance_below_the_gap": 0.152, "electronic_polarisability_Å3_per_formula_unit": 23.4, "electronic_permittivity_tensor": [[5.31, 0, 0], [0, 5.31, 0], [0, 0, 5.0]], "born_charges_e": [{"site": "Mg", "mean": 2.2, "tensor": [[2.33, 0, 0], [0, 2.33, 0], [0, 0, 1.94]]}, {"site": "Al", "mean": 2.42, "tensor": [[2.56, 0, 0], [0, 2.56, 0], [0, 0, 2.14]]}, {"site": "Se1", "mean": -1.75, "tensor": [[-2.17, 0, 0], [0, -2.17, 0], [0, 0, -0.93]]}, {"site": "Se2", "mean": -1.77, "tensor": [[-1.56, 0, 0], [0, -1.56, 0], [0, 0, -2.18]]}]}, "structure": {"cell": {"a": 3.875, "c": 38.693}, "sites": [["Mg", "3a", 0, 0, 0], ["Al", "6c", 0, 0, 0.2372], ["Se", "6c", 0, 0, 0.1234], ["Se", "6c", 0, 0, 0.2962]], "relaxed_in": "r²SCAN+rVV10", "starting_structure": "a calculated one from the Materials Project"}, "ground_state": {"method": "r²SCAN+rVV10", "program": "dft", "energy_above_hull_meV_per_atom": 23, "magnetic_order": "none"}, "notes_on_the_results": {"notes": ["The field's k-mesh was a little too coarse. So HSE06's response is corrected by two thirds of the change that r²SCAN shows from that mesh to a converged one, since HSE06's electronic permittivity changed by about that share in our tests. Uncorrected, the mean electronic permittivity is 5.07.", "The remaining notes are on the crystal's structure and ground state.", "The crystal lies 23 meV per atom above another structure of this formula, one built by analogy with a form of ZnAl₂Se₄, in space group I-4."]}, "run_times": {"this_property": ["HSE06 single point (7 atoms, 25 k-points): 7 s on 16 vCPUs (AMD EPYC).", "HSE06 DFPT permittivity and Born charges with their ground state (7 atoms, 25 k-points): 3.6 min on 16 vCPUs (AMD EPYC).", "r²SCAN DFPT permittivity and Born charges with their ground state (7 atoms, 25 k-points): 42 s on 4 vCPUs (AMD EPYC).", "r²SCAN DFPT permittivity and Born charges with their ground state (7 atoms, 98 k-points, 392-point k-mesh for the density and further k-points of its own for the field's response): 73 s on 4 vCPUs (AMD EPYC).", "Together these used 68 vCPU-minutes."]}}